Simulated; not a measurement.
{"formula": "ScNiPd", "space_group": "C2/m", "property": "plasma frequency and Fermi velocity", "method": {"name": "r²SCAN", "program": "The DFT code and BoltzTraP2 26.3.1", "known_error": "In our tests on 28 metals, its plasma frequencies missed the measured ones by 13% in the median and were mostly too high, most of all in the magnets Fe and FeSn, at 1.7 and 2.6 times the measured."}, "notes": ["BoltzTraP2 interpolated the bands from 1700 irreducible k-points. The sums over the Fermi surface are at 300 K, without spin–orbit coupling. The plasma frequency is Drude's, unscreened. All electrons are taken to have one mean free path λ, which isn't calculated. Correlations that make electrons heavier are left out."], "values": {"plasma_frequency_eV": 4.04, "rms_fermi_velocity_1e5_m_per_s": 4.86, "resistivity_times_mean_free_path_1e-16_ohm_m2": 15.6, "lowest_plasma_frequency_eV": 3.34, "highest_plasma_frequency_eV": 4.83, "resistivity_times_mean_free_path_along_best_axis_1e-16_ohm_m2": 11.1, "resistivity_times_mean_free_path_along_worst_axis_1e-16_ohm_m2": 20.8}, "structure": {"cell": {"a": 8.217, "b": 4.065, "c": 5.465, "beta": 100.94}, "sites": [["Sc", "4i", 0.3439, 0, 0.214], ["Ni", "4i", 0.3308, 0, 0.6897], ["Pd", "2a", 0, 0, 0], ["Pd", "2c", 0, 0, 0.5]], "relaxed_in": "r²SCAN", "starting_structure": "a calculated one from the Alexandria database"}, "ground_state": {"method": "r²SCAN", "program": "dft", "energy_above_hull_meV_per_atom": 102, "magnetic_order": "none"}, "notes_on_the_results": {"notes": ["The plasma frequency is 4.83 eV at 4° from [10−1], 3.82 along b and 3.34 at 26° from the normal to the ab plane, with a root mean square of 4.04. On their own k-mesh, these sums have 0.40 states per eV and atom at the Fermi level.", "The resistivity times λ is 11.1 × 10⁻¹⁶ Ω m² at 18° from a, 18.3 along b and 20.8 at 18° from the normal to the ab plane, with a harmonic mean of 15.6."]}, "run_times": {"this_property": ["r²SCAN single point with band energies (6 atoms, 480 k-points, bands at 262 k-points): 28 s on 4 vCPUs (Intel Xeon).", "r²SCAN single point with band energies, 5 runs (6 atoms, 480 k-points): from 7 s (bands at 320 k-points) to 17 s (bands at 850 k-points) on 16 vCPUs, summing to 65 s.", "BoltzTraP2, band interpolation and Boltzmann transport, 3 runs (6 atoms, 4 bands): from 5 s (262 irreducible k-points) to 19 s (1,700 irreducible k-points) on 4 vCPUs (AMD EPYC), summing to 30 s.", "Together these used 21 vCPU-minutes."]}}